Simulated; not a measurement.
{"formula": "SrFe4Ge6", "space_group": "I-42m", "property": "electric field gradients and quadrupole couplings", "method": {"name": "r²SCAN", "program": "dft", "known_error": "In our tests on 74 crystals, none a known magnet or with a U, 83 quadrupole couplings lay typically 10% from the measured ones, but small ones can be far off, and in four salts with nearly degenerate d orbitals Fe's Mössbauer splittings were mostly 1.6 to 3 times too large."}, "notes": ["The gradients are for atoms at rest. Vzz is the tensor's principal value of largest size. A coupling is the size of eQVzz/h, for the isotope's tabulated quadrupole moment Q (Stone, IAEA, INDC(NDS)-0833, 2021). A site's number counts its element's sites in the structure's order.", "The remaining notes are on the crystal's structure and ground state.", "r²SCAN puts the magnetic metals Cr, Fe and Co too low in energy beside many of their compounds, so one that has been made can seem unstable, most of all where that element is among its competing phases.", "r²SCAN can give a metal moments that are too large, or that the real one lacks, and can choose the wrong order."], "caution": "Some of these results are doubtful; see the notes after them.", "structure": {"cell": {"a": 6.393, "c": 8.784}, "sites": [["Sr", "2a", 0, 0, 0], ["Fe", "8i", 0.1541, 0.1541, 0.4131], ["Ge", "4c", 0, 0.5, 0], ["Ge", "8i", 0.1901, 0.1901, 0.6996]], "relaxed_in": "r²SCAN", "starting_structure": "a calculated one from the Alexandria database"}, "values": {"sites": {"Sr": {"Vzz_1e21_V_per_m2": 5.99, "asymmetry": 0.21, "isotope": "87Sr", "quadrupole_coupling_size_MHz": 44.2, "highest_NQR_line_MHz": 7.34}, "Fe": {"Vzz_1e21_V_per_m2": -4.69, "asymmetry": 0.55}, "Ge1": {"Vzz_1e21_V_per_m2": 10.5, "asymmetry": 0.28, "Vzz_axis": "along c", "isotope": "73Ge", "quadrupole_coupling_size_MHz": 49.6, "highest_NQR_line_MHz": 8.22}, "Ge2": {"Vzz_1e21_V_per_m2": -17.8, "asymmetry": 0.06, "Vzz_axis": "towards a neighbouring Fe", "isotope": "73Ge", "quadrupole_coupling_size_MHz": 84.4, "highest_NQR_line_MHz": 14.1}}}, "ground_state": {"method": "r²SCAN", "program": "dft", "energy_above_hull_meV_per_atom": 166, "magnetic_order": "antiferromagnetic"}, "notes_on_the_results": {"notes": ["By Löwdin's projections, Ge1's p orbital along the axis of Vzz holds 0.78 electrons, and the two across it 0.99 each on average; Ge2's p orbital along the axis of Vzz holds 1.12 electrons, and the two across it 0.82 each on average. These counts move charge from anions to cations, so they compare only between sites with like neighbours, and to about 0.03 electron. In our tests such counts followed large changes of a gradient, but not always those of about 10%.", "At Sr and Fe, a coarser mesh of k-points may change the gradient by up to a quarter, or by 0.04 × 10²¹ V/m² where it is small.", "The gradients are those of the magnetic state, whose order, uneven filling of the orbitals or slight distortion can give a site a gradient or an asymmetry that the structure's symmetry forbids. Where it makes a site's atoms differ, the largest is given. Vzz runs from −17.8 to −15.9 at Ge2 and from −4.69 to −3.22 at Fe. An NQR line leaves out the hyperfine field of that order, which would split it.", "The remaining notes are on the crystal's structure and ground state.", "In its magnetic order, a distortion strains the crystal by up to 0.4% and shifts atoms by up to 0.04 Å, which is averaged out in the structure that is given."]}, "run_times": {"this_property": ["r²SCAN single point with electric field gradients, 2 runs (22 atoms, spin-polarised): 1.8 min (256 k-points) and 3.2 min (500 k-points) on 16 vCPUs (AMD EPYC).", "r²SCAN single point (22 atoms, 256 k-points, spin-polarised): 1.9 min on 16 vCPUs (AMD EPYC).", "Together these used 1.8 vCPU-hours."]}}